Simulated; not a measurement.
{"formula": "La6Zn5", "space_group": "Immm", "property": "Bader charges", "method": {"name": "r²SCAN, with Bader's analysis of the density", "program": "our DFT code", "known_error": "In our tests on over 100 crystals, our DFT code's and VASP's mean charges of an element differed by 0.01 e in the median, and by about 0.3 e at most, in perchlorates, where our DFT code's match a calculation with all the electrons."}, "notes": ["Sites are numbered by element in the order of the structure's list, and are given only where an element's atoms differ by 0.05 e or more.", "A Bader charge is not an oxidation state: in a salt it's usually smaller, and in an alloy it also counts how the atoms share the space.", "Our own script averages the atoms' charges, and gives any maximum of the density on a bond between two like atoms of a non-metal or metalloid to those atoms.", "Electrons between the atoms, as in an electride, count as an atom's unless the density has a maximum there."], "structure": {"cell": {"a": 5.237, "b": 7.533, "c": 15.693}, "sites": [["La", "4g", 0, 0.2491, 0], ["La", "8l", 0, 0.2472, 0.3374], ["Zn", "2b", 0, 0.5, 0.5], ["Zn", "4i", 0, 0, 0.1702], ["Zn", "4j", 0.5, 0, 0.3252]], "relaxed_in": "r²SCAN", "starting_structure": "a calculated one from the Alexandria database"}, "values": {"mean_charges_e": {"La": 1.03, "Zn": -1.23}, "charges_of_unlike_sites_e": {"La1": 0.98, "La2": 1.05, "Zn1": -1.39, "Zn2": -1.05, "Zn3": -1.34}, "mean_basin_volumes_Å3": {"La": 27.9, "Zn": 28.4}}, "ground_state": {"method": "r²SCAN", "program": "our DFT code", "energy_above_hull_meV_per_atom": 41, "magnetic_order": "none"}, "run_times": {"this_property": ["Our DFT code, r²SCAN single point with Bader charges (11 atoms, 320 k-points): 18 s on 16 vCPUs (AMD EPYC)."]}}